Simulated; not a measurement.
{"formula": "BaMg2Zn2Ge2", "space_group": "R-3m", "property": "orbital make-up of the electronic states", "method": {"name": "r²SCAN, with Löwdin's projections of the states", "program": "our DFT code", "known_error": "In our tests on 61 crystals, our DFT code and VASP agreed within 0.05 eV on a centre and 1 point on a share nine times in ten, but another choice of orbitals often changes a share by 10 to 60% of itself, and typically moves a centre by 0.1 eV, or by 0.3 for an early metal's d and 0.7 for a metal's p."}, "notes": ["Our DFT code projects the states on free atoms' orbitals, made orthogonal by Löwdin's method, and our own script averages over energy, so counts and shares are approximate.", "A shell's centre is the mean energy of the middle 80% of its filled states, over all its element's atoms, and its marks are the means around their 10% and 90% points. Its count includes its share of the bonds, so a formally empty shell has one too.", "In our tests against measurement (in arXiv:1505.05245 and arXiv:2007.11150), r²SCAN put the d states of Zn and Cd 1.6 to 3.2 eV too high.", "Energies are from the Fermi level, and states are counted down to −17 eV. A shell may have gaps between its marks, so its centre is a mean and needn't be a level. Weight in a distant band can pull a mark far out, and the centre too.", "Densities of states are of both spins, and are converged to about 5%, except beside narrow peaks and in dips. Those at the Fermi level are averaged over about 0.1 eV, so beside a steep edge they take in its tail.", "The empty d shell of Ba is projected on for the shares, and not for the counts.", "The d shell of Ba is wide enough to take in part of the neighbours' states, so its weight at the Fermi level can be too high.", "These states are calculated without spin–orbit coupling, which would split Ba 5p."], "caution": "Some of these results are doubtful; see the notes after them.", "values": {"filled_shells": {"Ba 5p": {"electrons_per_atom": 6.0, "centre_eV": -14.04, "lower_mark_eV": -14.2, "upper_mark_eV": -13.6}, "Zn 3d": {"electrons_per_atom": 10.0, "centre_eV": -7.95, "lower_mark_eV": -8.1, "upper_mark_eV": -7.7}, "Ge 4s": {"electrons_per_atom": 1.8, "centre_eV": -8.64, "lower_mark_eV": -10.1, "upper_mark_eV": -4.5}, "Ge 4p": {"electrons_per_atom": 4.1, "centre_eV": -2.77, "lower_mark_eV": -5.9, "upper_mark_eV": -1.0}}, "states_at_the_fermi_level_per_eV_per_atom": 0.23, "mean_states_per_eV_per_atom_in_ranges_from_the_fermi_level": {"−1.5 to 0 eV": 0.26, "−0.3 to 0 eV": 0.25, "0 to 0.3 eV": 0.18, "0 to 1.5 eV": 0.31}, "shares_at_the_fermi_level_percent": {"Ba 5d": 33, "Ge 4p": 23, "Ge 4s": 2, "Zn 3d": 1, "the rest": 41}, "states_at_the_fermi_level_per_eV_per_atom_of_its_element": {"Ba 5d": 0.53, "Zn 3d": 0.007, "Ge 4s": 0.018, "Ge 4p": 0.19}}, "structure": {"cell": {"a": 4.486, "c": 26.263}, "sites": [["Ba", "3a", 0, 0, 0], ["Mg", "6c", 0, 0, 0.1403], ["Zn", "6c", 0, 0, 0.4476], ["Ge", "6c", 0, 0, 0.2483]], "relaxed_in": "r²SCAN", "starting_structure": "a calculated one from the Alexandria database"}, "ground_state": {"method": "r²SCAN", "program": "our DFT code", "energy_above_hull_meV_per_atom": 102, "magnetic_order": "none"}, "notes_on_the_results": {"notes": ["Within 1.5 eV of the Fermi level the density of states, per eV and atom and averaged over about 0.1 eV, is highest (0.48) at +1.35 eV. Within 1.5 eV of the Fermi level it is lowest (0.18) at +0.25 eV.", "The rest of the states lies in shells that aren't named, such as most elements' outer s, or in no orbital, as between the atoms. At the Fermi level it is so large that the named shells are a poor description. Most metals' empty p shells aren't projected on, so their neighbours' counts and shares take in part of that weight."]}, "run_times": {"this_property": ["Our DFT code, r²SCAN single point with density of states, 2 runs (7 atoms, 9×9×9 k-mesh, 17×17×17 k-mesh for the density of states): 20 to 29 s each on 16 vCPUs (AMD EPYC).", "Of these, the runs added for the analysis of the shells (methods run: r²SCAN) used 5.3 vCPU-minutes.", "Of these, the runs added for the analysis of the Fermi level (methods run: r²SCAN) used 7.7 vCPU-minutes.", "A calculation may also rest on runs that weren't added for it."]}}